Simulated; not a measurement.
{"formula": "VCrGe", "space_group": "Pnma", "property": "Bader charges", "method": {"name": "r²SCAN, with Bader's analysis of the density", "program": "our DFT code", "known_error": "In our tests on over 100 crystals, our DFT code's and VASP's mean charges of an element differed by 0.01 e in the median, and by about 0.3 e at most, in perchlorates, where our DFT code's match a calculation with all the electrons."}, "notes": ["A Bader charge is not an oxidation state: in a salt it's usually smaller, and in an alloy it also counts how the atoms share the space.", "Our own script averages the atoms' charges, and gives any maximum of the density on a bond between two like atoms of a non-metal or metalloid to those atoms.", "Electrons between the atoms, as in an electride, count as an atom's unless the density has a maximum there.", "The remaining notes are on the crystal's structure and ground state.", "r²SCAN puts the magnetic metals Cr, Fe and Co too low in energy beside many of their compounds, so one that has been made can seem unstable, most of all where that element is among its competing phases.", "r²SCAN can give a metal moments that are too large, or that the real one lacks, and can choose the wrong order.", "r²SCAN's large moments on V or Cr made several metals' volumes over 5% too large in our tests."], "caution": "The crystal's structure or ground state is in some doubt; see the notes after the results.", "structure": {"cell": {"a": 5.351, "b": 4.047, "c": 7.862}, "sites": [["V", "4c", 0.0696, 0.25, 0.2327], ["Cr", "4c", 0.1897, 0.25, 0.5677], ["Ge", "4c", 0.1966, 0.25, 0.8925]], "relaxed_in": "r²SCAN", "starting_structure": "a guess, made by putting other elements into a known structure and scaling its cell"}, "values": {"mean_charges_e": {"V": 0.73, "Cr": 0.4, "Ge": -1.13}, "mean_basin_volumes_Å3": {"V": 11.7, "Cr": 12.3, "Ge": 18.5}}, "ground_state": {"method": "r²SCAN", "program": "our DFT code", "energy_above_hull_meV_per_atom": 60, "magnetic_order": "ferrimagnetic"}, "notes_on_the_results": {"notes": ["The remaining notes are on the crystal's structure and ground state.", "The crystal's relaxation moved far from the starting structure."]}, "run_times": {"this_property": ["Our DFT code, r²SCAN single point with Bader charges (12 atoms, 504 k-points, spin-polarised): 47 s on 16 vCPUs (AMD EPYC)."]}}